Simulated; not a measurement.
{"formula": "Au3Zn13", "space_group": "Amm2", "property": "orbital make-up of the electronic states", "method": {"name": "r²SCAN, with Löwdin's projections of the states", "program": "our DFT code", "known_error": "In our tests on 61 crystals, our DFT code and VASP agreed within 0.05 eV on a centre and 1 point on a share nine times in ten, but another choice of orbitals often changes a share by 10 to 60% of itself, and typically moves a centre by 0.1 eV, or by 0.3 for an early metal's d and 0.7 for a metal's p."}, "notes": ["Our DFT code projects the states on free atoms' orbitals, made orthogonal by Löwdin's method, and our own script averages over energy, so counts and shares are approximate.", "A shell's centre is the mean energy of the middle 80% of its filled states, over all its element's atoms, and its marks are the means around their 10% and 90% points. Its count includes its share of the bonds, so a formally empty shell has one too.", "In our tests against measurement (in arXiv:1505.05245 and arXiv:2007.11150), r²SCAN put the d states of Zn and Cd 1.6 to 3.2 eV too high.", "Energies are from the Fermi level, and states are counted down to −12 eV, or −17 for Zn 3d. A shell may have gaps between its marks, so its centre is a mean and needn't be a level. Weight in a distant band can pull a mark far out, and the centre too.", "Densities of states are of both spins, and are converged to about 5%, except beside narrow peaks and in dips. Those at the Fermi level are averaged over about 0.1 eV, so beside a steep edge they take in its tail.", "These states are calculated without spin–orbit coupling, which would split Au 5d."], "caution": "Some of these results are doubtful; see the notes after them.", "values": {"filled_shells": {"Au 5d": {"electrons_per_atom": 9.8, "centre_eV": -5.46, "lower_mark_eV": -7.5, "upper_mark_eV": -4.0}, "Zn 3d": {"electrons_per_atom": 10.0, "centre_eV": -7.98, "lower_mark_eV": -8.6, "upper_mark_eV": -7.3}}, "states_at_the_fermi_level_per_eV_per_atom": 0.32, "mean_states_per_eV_per_atom_in_ranges_from_the_fermi_level": {"−1.5 to 0 eV": 0.26, "−0.3 to 0 eV": 0.28, "0 to 0.3 eV": 0.28, "0 to 1.5 eV": 0.27}, "shares_at_the_fermi_level_percent": {"Au 5d": 5, "Zn 3d": 3, "the rest": 93}, "states_at_the_fermi_level_per_eV_per_atom_of_its_element": {"Au 5d": 0.077, "Zn 3d": 0.01}}, "structure": {"cell": {"a": 7.741, "b": 7.753, "c": 7.876}, "sites": [["Au", "2a", 0, 0, 0], ["Au", "4c", 0.2577, 0, 0.2795], ["Zn", "2a", 0, 0, 0.5228], ["Zn", "2b", 0.5, 0, 0.0192], ["Zn", "2b", 0.5, 0, 0.5294], ["Zn", "4c", 0.2531, 0, 0.7675], ["Zn", "4d", 0, 0.2457, 0.2616], ["Zn", "4e", 0.5, 0.2433, 0.7749], ["Zn", "8f", 0.2529, 0.2489, 0.024]], "relaxed_in": "r²SCAN", "starting_structure": "a calculated one from the Alexandria database"}, "ground_state": {"method": "r²SCAN", "program": "our DFT code", "energy_above_hull_meV_per_atom": 60, "magnetic_order": "none"}, "notes_on_the_results": {"notes": ["Within 1.5 eV of the Fermi level the density of states, per eV and atom and averaged over about 0.1 eV, is highest (0.32) at the Fermi level. Within 1.5 eV of the Fermi level it is lowest (0.22) at −0.65 eV.", "The rest of the states lies in shells that aren't named, such as most elements' outer s, or in no orbital, as between the atoms. At the Fermi level it is so large that the named shells are a poor description. Most metals' empty p shells aren't projected on, so their neighbours' counts and shares take in part of that weight."]}, "run_times": {"this_property": ["Our DFT code, r²SCAN single point with density of states (16 atoms, 245 k-points, 1,296-point k-mesh for the density of states): 1.7 min on 16 vCPUs (Intel Xeon)."]}}